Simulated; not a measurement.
{"material": "amorphous Ta₀.₇Lu₀.₃O₂.₂ on SiGe", "family": "amorphous insulators on silicon, germanium and other cubic channels", "design": {"channel": "SiGe", "host": "Ta", "guest": "Lu", "share": 0.3, "nitrogen": 0}, "what": "one periodic stack of amorphous Ta₀.₇Lu₀.₃O₂.₂ and SiGe(001), with two interfaces", "formula": "Lu11Ta25Ge44O95Si44", "method": "A stack is periodic, with two abrupt interfaces on SiGe(001), and has no native oxide, interlayer, hydrogen or fixed charge. The insulator has just enough extra anions to take the electrons of the faces' cut bonds. The channel is an unstrained, ordered cell of eight atoms, and not a random alloy. The insulator was melted and quenched between the faces by the learned potential PET-MAD, with every mass set to 25 u, under restraints that keep the channel whole, its back bonds free of anions, the anions apart and the film unpolarised. Then r²SCAN relaxed it for up to about eight steps at one k-point, with the channel's inner planes held, and lined up the two sides by the potentials at their atoms. The insulator's edges are medians over 5 cells of the glass alone, which PET-MAD quenched and r²SCAN relaxed. They are from PBE0 with 1/ε∞ of exact exchange, in one snapshot of PET-MAD's zero-point and 300 K vibrations. The channel's edges are HSE06's at r²SCAN's lattice, with the valence edge raised as spin–orbit coupling raises r²SCAN's. The code is our DFT code, but for the channel's lattice and spin–orbit shift and the glass's ε∞, which are VASP's.", "check_against_measurements": {"summary": "This method failed its check, against internal photoemission from one group on 12 channels and photoemission from seven groups on silicon. Between channels, a change in the insulator's conduction edge over the channel's valence edge was 0.68 eV off (root mean square), where 0.5 was allowed and predicting no change gives 0.70. A change of insulator was 0.69 eV off for electrons, against 0.64, and 0.87 for holes, against 0.92. Without silica, both were about twice as far off as predicting no change. Against internal photoemission, the conduction edges of insulators other than silica lay 0.5 eV too low on silicon, on average, and 0.5 eV too high on germanium. Barriers for holes were 0.7 eV too high on average, and Al₂O₃'s and HfO₂'s on silicon 0.9 to 2.3 eV too high. Nine of the alloy channels weren't compared, SiGe among them. The channel's gap, which the barrier for electrons subtracts, is unchecked, as are the density, the permittivity and the bonds.", "properties": {}}, "caveats": ["The potential feels no long-range field, and it sets where the ions near the interface end up, and so the interface's dipole. Melting eight pairs again in r²SCAN moved their mean barriers by up to 0.7 eV, and the standard errors leave that out.", "A stack has a gap if r²SCAN gives it over 0.3 eV at its one k-point. The others are averaged in, and the mean is unsound if they are the majority.", "By our own rule, a cell is partly crystallised if its cations' strongest Bragg peak is over half a perfect crystal's. Glassy ones have 0.15 to 0.4 of it, and some lie between.", "The hybrid's gaps of these glasses can miss those of real films by about 2 eV either way. Silica's is 9.9 eV against a measured 8.9 (Afanas'ev and Stesmans, 2000)."], "this_stack": {"electron_barrier_ev": 1.085, "hole_barrier_ev": 3.633, "r2scan_gap_at_one_k_point_ev": 1.207}, "mean_of_all_stacks": {"electron_barrier_ev": 1.178, "hole_barrier_ev": 3.538, "percent_with_a_gap": 100.0}, "partly_crystallised": false, "strongest_bragg_peak_of_the_cations": 0.326, "mean_atom_of_the_channel_faces": {"bonds_to_insulator_anions": 1.938, "bonds_to_insulator_cations": 0.0, "bonds_along_the_face": 0.0, "share_with_under_four_bonds": 0.062}, "largest_force_left_ev_angstrom": 0.201, "quench_ps": 14.4, "structure_from_learned_potential": {"lattice_angstrom": [[11.106, 0.0, 0.0], [0.0, 11.106, 0.0], [0.0, 0.0, 31.772]], "sites_fractional": [["Si", 0.9739, 0.9673, 0.4443], ["Ge", 0.2973, 0.2693, 0.4479], ["Si", 0.9804, 0.4805, 0.4359], ["Ge", 0.2545, 0.7771, 0.4389], ["Si", 0.4801, 0.9703, 0.4374], ["Ge", 0.752, 0.268, 0.4351], ["Si", 0.4615, 0.5275, 0.4488], ["Ge", 0.769, 0.7496, 0.4362], ["Si", 0.1256, 0.3655, 0.4003], ["Ge", 0.3893, 0.1259, 0.396], ["Si", 0.1147, 0.8855, 0.3955], ["Ge", 0.3615, 0.6276, 0.3942], ["Si", 0.6338, 0.3932, 0.3912], ["Ge", 0.8797, 0.1157, 0.3994], ["Si", 0.6183, 0.8633, 0.3958], ["Ge", 0.8883, 0.6214, 0.3899], ["Si", 0.004, 0.245, 0.3535], ["Ge", 0.2477, 0.0075, 0.3519], ["Si", 0.0088, 0.7538, 0.3495], ["Ge", 0.239, 0.4949, 0.3517], ["Si", 0.5065, 0.2569, 0.351], ["Ge", 0.7432, 0.9977, 0.3527], ["Si", 0.4988, 0.7438, 0.3507], ["Ge", 0.7538, 0.5089, 0.3463], ["Si", 0.1223, 0.125, 0.3059], ["Ge", 0.3778, 0.375, 0.3059], ["Si", 0.1223, 0.625, 0.3059], ["Ge", 0.3778, 0.875, 0.3059], ["Si", 0.6223, 0.125, 0.3059], ["Ge", 0.8778, 0.375, 0.3059], ["Si", 0.6223, 0.625, 0.3059], ["Ge", 0.8778, 0.875, 0.3059], ["Si", 0.0027, 0.0, 0.2622], ["Ge", 0.2472, 0.25, 0.2622], ["Si", 0.0027, 0.5, 0.2622], ["Ge", 0.2472, 0.75, 0.2622], ["Si", 0.5027, 0.0, 0.2622], ["Ge", 0.7472, 0.25, 0.2622], ["Si", 0.5027, 0.5, 0.2622], ["Ge", 0.7472, 0.75, 0.2622], ["Si", 0.1223, 0.375, 0.2185], ["Ge", 0.3778, 0.125, 0.2185], ["Si", 0.1223, 0.875, 0.2185], ["Ge", 0.3778, 0.625, 0.2185], ["Si", 0.6223, 0.375, 0.2185], ["Ge", 0.8778, 0.125, 0.2185], ["Si", 0.6223, 0.875, 0.2185], ["Ge", 0.8778, 0.625, 0.2185], ["Si", 0.0027, 0.25, 0.1748], ["Ge", 0.2472, 0.0, 0.1748], ["Si", 0.0027, 0.75, 0.1748], ["Ge", 0.2472, 0.5, 0.1748], ["Si", 0.5027, 0.25, 0.1748], ["Ge", 0.7472, 0.0, 0.1748], ["Si", 0.5027, 0.75, 0.1748], ["Ge", 0.7472, 0.5, 0.1748], ["Si", 0.1223, 0.125, 0.1311], ["Ge", 0.3778, 0.375, 0.1311], ["Si", 0.1223, 0.625, 0.1311], ["Ge", 0.3778, 0.875, 0.1311], ["Si", 0.6223, 0.125, 0.1311], ["Ge", 0.8778, 0.375, 0.1311], ["Si", 0.6223, 0.625, 0.1311], ["Ge", 0.8778, 0.875, 0.1311], ["Si", 0.0012, 0.9996, 0.0898], ["Ge", 0.2587, 0.2399, 0.088], ["Si", 0.0026, 0.498, 0.0875], ["Ge", 0.2525, 0.7464, 0.0877], ["Si", 0.502, 0.9998, 0.087], ["Ge", 0.7459, 0.2546, 0.0879], ["Si", 0.5032, 0.499, 0.0873], ["Ge", 0.752, 0.745, 0.0863], ["Si", 0.1345, 0.3717, 0.05], ["Ge", 0.3838, 0.1192, 0.0391], ["Si", 0.116, 0.8692, 0.0484], ["Ge", 0.3854, 0.6248, 0.0432], ["Si", 0.6158, 0.3703, 0.0426], ["Ge", 0.8848, 0.1328, 0.0485], ["Si", 0.6256, 0.8757, 0.0459], ["Ge", 0.8775, 0.6157, 0.0404], ["Si", 0.0325, 0.2358, 0.0087], ["Ge", 0.2165, 0.0099, 0.0029], ["Si", 0.0337, 0.718, 0.0042], ["Ge", 0.2454, 0.4995, 0.0031], ["Si", 0.5311, 0.2233, 0.9964], ["Ge", 0.7453, 0.0197, 0.007], ["Si", 0.5251, 0.739, 0.0024], ["Ge", 0.7204, 0.5124, 0.9959], ["O", 0.0517, 0.1968, 0.6839], ["Lu", 0.7485, 0.1573, 0.5864], ["O", 0.3964, 0.6229, 0.5831], ["O", 0.2511, 0.2953, 0.7774], ["O", 0.8937, 0.4463, 0.8901], ["O", 0.9102, 0.0631, 0.5746], ["O", 0.6454, 0.2912, 0.4782], ["Ta", 0.2542, 0.9362, 0.8152], ["O", 0.0269, 0.5646, 0.4728], ["O", 0.6253, 0.5513, 0.6724], ["O", 0.0862, 0.3278, 0.53], ["O", 0.8821, 0.057, 0.8419], ["O", 0.1822, 0.0899, 0.8195], ["O", 0.5009, 0.892, 0.6678], ["O", 0.565, 0.7449, 0.7963], ["O", 0.1781, 0.6235, 0.6498], ["O", 0.5805, 0.4081, 0.862], ["Ta", 0.5382, 0.984, 0.5367], ["O", 0.7088, 0.6488, 0.8643], ["Lu", 0.0501, 0.6801, 0.5246], ["O", 0.5941, 0.4431, 0.5362], ["Ta", 0.7178, 0.3772, 0.6813], ["Ta", 0.0346, 0.979, 0.5499], ["O", 0.1175, 0.1325, 0.988], ["O", 0.565, 0.3644, 0.7137], ["O", 0.9171, 0.245, 0.787], ["O", 0.4133, 0.3908, 0.4639], ["Lu", 0.4117, 0.3965, 0.9118], ["O", 0.2459, 0.5857, 0.784], ["Lu", 0.741, 0.4838, 0.4974], ["O", 0.937, 0.3193, 0.6112], ["O", 0.3059, 0.3104, 0.8634], ["O", 0.5696, 0.8213, 0.5212], ["O", 0.664, 0.3378, 0.6267], ["Ta", 0.7802, 0.6466, 0.6483], ["Lu", 0.6011, 0.3644, 0.7911], ["O", 0.1031, 0.8516, 0.7954], ["O", 0.0356, 0.0065, 0.4887], ["Ta", 0.1893, 0.4439, 0.7603], ["O", 0.1179, 0.8452, 0.5777], ["O", 0.189, 0.3784, 0.6183], ["O", 0.4085, 0.4839, 0.6473], ["Ta", 0.9057, 0.4231, 0.7827], ["O", 0.0236, 0.9619, 0.9023], ["O", 0.8974, 0.0321, 0.7399], ["O", 0.4862, 0.5143, 0.77], ["Ta", 0.6604, 0.9344, 0.6795], ["O", 0.5336, 0.8233, 0.8766], ["O", 0.2459, 0.8799, 0.8679], ["Ta", 0.8288, 0.1017, 0.7897], ["O", 0.7482, 0.6753, 0.4867], ["O", 0.4898, 0.5742, 0.9185], ["O", 0.0721, 0.2453, 0.8816], ["O", 0.8176, 0.2448, 0.6882], ["Ta", 0.9453, 0.3037, 0.9122], ["O", 0.7342, 0.7836, 0.6833], ["Lu", 0.5459, 0.4943, 0.5987], ["O", 0.3775, 0.8776, 0.4564], ["O", 0.0377, 0.4338, 0.7317], ["Ta", 0.4242, 0.7179, 0.9065], ["O", 0.2393, 0.8616, 0.6849], ["Ta", 0.5018, 0.3013, 0.5189], ["O", 0.4302, 0.6813, 0.7164], ["Ta", 0.7174, 0.4923, 0.8809], ["O", 0.7588, 0.0484, 0.6517], ["O", 0.0163, 0.7744, 0.9576], ["O", 0.974, 0.3167, 0.9702], ["Ta", 0.2564, 0.5378, 0.6092], ["O", 0.568, 0.1682, 0.5501], ["O", 0.9236, 0.7116, 0.6342], ["Ta", 0.4631, 0.5076, 0.7027], ["O", 0.6336, 0.6467, 0.992], ["O", 0.4081, 0.3561, 0.5665], ["O", 0.8115, 0.2898, 0.5382], ["O", 0.6365, 0.1254, 0.9883], ["Ta", 0.9446, 0.3726, 0.5561], ["O", 0.6855, 0.1862, 0.7822], ["Ta", 0.3788, 0.854, 0.7119], ["O", 0.3936, 0.9365, 0.5564], ["O", 0.8303, 0.1846, 0.9088], ["O", 0.9927, 0.9576, 0.6612], ["O", 0.9603, 0.5897, 0.7922], ["O", 0.1582, 0.5738, 0.5642], ["O", 0.8668, 0.8711, 0.4537], ["O", 0.6771, 0.9672, 0.5725], ["O", 0.0362, 0.732, 0.8713], ["Lu", 0.7461, 0.7816, 0.5458], ["O", 0.9248, 0.8264, 0.5378], ["Lu", 0.0385, 0.3769, 0.6635], ["O", 0.7167, 0.4717, 0.9411], ["O", 0.8658, 0.3915, 0.454], ["Lu", 0.2319, 0.2535, 0.5614], ["O", 0.2183, 0.9293, 0.9546], ["O", 0.642, 0.0014, 0.7305], ["O", 0.4726, 0.2178, 0.79], ["Ta", 0.4127, 0.6611, 0.7907], ["O", 0.1567, 0.0844, 0.5659], ["O", 0.417, 0.9946, 0.8187], ["Ta", 0.8648, 0.0068, 0.903], ["O", 0.7623, 0.8868, 0.8862], ["O", 0.8264, 0.9857, 0.9606], ["Lu", 0.0952, 0.8048, 0.6405], ["Ta", 0.5262, 0.0669, 0.7798], ["O", 0.2568, 0.7059, 0.9206], ["O", 0.3294, 0.8146, 0.7727], ["Ta", 0.1335, 0.8264, 0.9174], ["Ta", 0.9879, 0.7427, 0.8165], ["O", 0.6622, 0.9784, 0.8115], ["O", 0.2136, 0.7453, 0.4926], ["O", 0.1282, 0.6103, 0.9991], ["O", 0.8362, 0.8065, 0.8122], ["O", 0.6, 0.4932, 0.4315], ["O", 0.0802, 0.397, 0.8129], ["O", 0.3019, 0.4511, 0.7156], ["O", 0.3427, 0.2196, 0.5032], ["O", 0.4117, 0.0076, 0.7368], ["O", 0.8499, 0.4937, 0.665], ["O", 0.4651, 0.7935, 0.9602], ["Ta", 0.1816, 0.2597, 0.8321], ["Ta", 0.6665, 0.8196, 0.8393], ["O", 0.4857, 0.2781, 0.9535], ["O", 0.4609, 0.614, 0.4882], ["O", 0.7803, 0.4285, 0.8238], ["O", 0.8886, 0.5302, 0.545], ["O", 0.3883, 0.6541, 0.8471], ["O", 0.7807, 0.4263, 0.7433], ["Ta", 0.9257, 0.0909, 0.6844], ["Lu", 0.3842, 0.7437, 0.5291], ["O", 0.5413, 0.0366, 0.4782], ["O", 0.2763, 0.4425, 0.9539], ["O", 0.6967, 0.6494, 0.5967]]}, "structure_after_r2scan": {"lattice_angstrom": [[11.106, 0.0, 0.0], [0.0, 11.106, 0.0], [0.0, 0.0, 31.772]], "sites_fractional": [["Si", 0.9761, 0.9753, 0.4458], ["Ge", 0.2599, 0.257, 0.4488], ["Si", 0.9885, 0.4861, 0.4327], ["Ge", 0.2592, 0.7804, 0.4375], ["Si", 0.4804, 0.9794, 0.4346], ["Ge", 0.7582, 0.2769, 0.4349], ["Si", 0.4582, 0.5198, 0.4506], ["Ge", 0.7691, 0.7634, 0.4338], ["Si", 0.1292, 0.3665, 0.3961], ["Ge", 0.3784, 0.1348, 0.3962], ["Si", 0.1153, 0.8876, 0.3963], ["Ge", 0.361, 0.6243, 0.3952], ["Si", 0.634, 0.3908, 0.3902], ["Ge", 0.8832, 0.1217, 0.3999], ["Si", 0.6173, 0.8692, 0.3936], ["Ge", 0.8847, 0.6261, 0.3896], ["Si", 0.0035, 0.2488, 0.3517], ["Ge", 0.2488, 0.0074, 0.3512], ["Si", 0.0089, 0.7555, 0.3493], ["Ge", 0.2397, 0.4973, 0.3498], ["Si", 0.5042, 0.2543, 0.3509], ["Ge", 0.7467, 0.0009, 0.3521], ["Si", 0.4982, 0.7427, 0.3507], ["Ge", 0.7531, 0.5087, 0.3458], ["Si", 0.1223, 0.125, 0.3059], ["Ge", 0.3778, 0.375, 0.3059], ["Si", 0.1223, 0.625, 0.3059], ["Ge", 0.3778, 0.875, 0.3059], ["Si", 0.6223, 0.125, 0.3059], ["Ge", 0.8778, 0.375, 0.3059], ["Si", 0.6223, 0.625, 0.3059], ["Ge", 0.8778, 0.875, 0.3059], ["Si", 0.0027, 0.0, 0.2622], ["Ge", 0.2472, 0.25, 0.2622], ["Si", 0.0027, 0.5, 0.2622], ["Ge", 0.2472, 0.75, 0.2622], ["Si", 0.5027, 0.0, 0.2622], ["Ge", 0.7472, 0.25, 0.2622], ["Si", 0.5027, 0.5, 0.2622], ["Ge", 0.7472, 0.75, 0.2622], ["Si", 0.1223, 0.375, 0.2185], ["Ge", 0.3778, 0.125, 0.2185], ["Si", 0.1223, 0.875, 0.2185], ["Ge", 0.3778, 0.625, 0.2185], ["Si", 0.6223, 0.375, 0.2185], ["Ge", 0.8778, 0.125, 0.2185], ["Si", 0.6223, 0.875, 0.2185], ["Ge", 0.8778, 0.625, 0.2185], ["Si", 0.0027, 0.25, 0.1748], ["Ge", 0.2472, 0.0, 0.1748], ["Si", 0.0027, 0.75, 0.1748], ["Ge", 0.2472, 0.5, 0.1748], ["Si", 0.5027, 0.25, 0.1748], ["Ge", 0.7472, 0.0, 0.1748], ["Si", 0.5027, 0.75, 0.1748], ["Ge", 0.7472, 0.5, 0.1748], ["Si", 0.1223, 0.125, 0.1311], ["Ge", 0.3778, 0.375, 0.1311], ["Si", 0.1223, 0.625, 0.1311], ["Ge", 0.3778, 0.875, 0.1311], ["Si", 0.6223, 0.125, 0.1311], ["Ge", 0.8778, 0.375, 0.1311], ["Si", 0.6223, 0.625, 0.1311], ["Ge", 0.8778, 0.875, 0.1311], ["Si", 0.0017, 0.998, 0.0886], ["Ge", 0.2557, 0.2421, 0.087], ["Si", 0.0009, 0.4997, 0.0862], ["Ge", 0.2518, 0.7461, 0.0872], ["Si", 0.5029, 0.999, 0.0859], ["Ge", 0.7473, 0.2527, 0.0871], ["Si", 0.5025, 0.4987, 0.0868], ["Ge", 0.7505, 0.7463, 0.0849], ["Si", 0.1302, 0.3721, 0.0472], ["Ge", 0.382, 0.1192, 0.0382], ["Si", 0.1164, 0.8666, 0.0462], ["Ge", 0.3815, 0.6216, 0.042], ["Si", 0.6166, 0.3703, 0.0417], ["Ge", 0.8835, 0.1281, 0.0458], ["Si", 0.6249, 0.8753, 0.0419], ["Ge", 0.8771, 0.6182, 0.0375], ["Si", 0.0319, 0.2308, 0.0064], ["Ge", 0.2183, 0.0057, 0.001], ["Si", 0.0342, 0.7189, 0.0006], ["Ge", 0.2409, 0.4982, 0.9996], ["Si", 0.5293, 0.2246, 0.9964], ["Ge", 0.7446, 0.0204, 0.0013], ["Si", 0.5203, 0.7343, 0.0007], ["Ge", 0.7175, 0.5129, 0.9944], ["O", 0.0815, 0.1783, 0.6651], ["Lu", 0.7642, 0.1649, 0.5884], ["O", 0.4239, 0.6359, 0.5803], ["O", 0.2628, 0.2843, 0.7718], ["O", 0.9012, 0.4497, 0.8878], ["O", 0.9397, 0.0511, 0.5974], ["O", 0.6596, 0.3032, 0.4794], ["Ta", 0.2437, 0.9356, 0.808], ["O", 0.0427, 0.5727, 0.4679], ["O", 0.6564, 0.5535, 0.6683], ["O", 0.1099, 0.3362, 0.5241], ["O", 0.8806, 0.0389, 0.8287], ["O", 0.1687, 0.0878, 0.811], ["O", 0.5609, 0.8721, 0.6743], ["O", 0.5657, 0.7542, 0.7924], ["O", 0.2207, 0.6104, 0.6456], ["O", 0.5946, 0.3997, 0.8583], ["Ta", 0.5404, 0.0179, 0.5339], ["O", 0.7081, 0.6427, 0.8606], ["Lu", 0.0612, 0.6779, 0.5223], ["O", 0.6256, 0.4491, 0.54], ["Ta", 0.7487, 0.376, 0.6753], ["Ta", 0.0419, 0.9781, 0.5534], ["O", 0.1207, 0.1295, 0.9866], ["O", 0.5971, 0.3649, 0.7105], ["O", 0.9492, 0.2439, 0.7806], ["O", 0.4166, 0.3852, 0.4688], ["Lu", 0.4078, 0.3866, 0.9091], ["O", 0.2608, 0.5826, 0.774], ["Lu", 0.7372, 0.505, 0.4915], ["O", 0.9554, 0.3335, 0.5996], ["O", 0.3112, 0.2976, 0.8583], ["O", 0.5747, 0.8464, 0.5181], ["O", 0.6809, 0.3446, 0.6225], ["Ta", 0.82, 0.6503, 0.6455], ["Lu", 0.6204, 0.3623, 0.7883], ["O", 0.0952, 0.8491, 0.7868], ["O", 0.0297, 0.0129, 0.4918], ["Ta", 0.2124, 0.4349, 0.7518], ["O", 0.1408, 0.8516, 0.5733], ["O", 0.2126, 0.3728, 0.6126], ["O", 0.4406, 0.4857, 0.6438], ["Ta", 0.926, 0.4239, 0.7792], ["O", 0.0215, 0.975, 0.8979], ["O", 0.9084, 0.0397, 0.7231], ["O", 0.5063, 0.5152, 0.768], ["Ta", 0.7119, 0.9198, 0.6919], ["O", 0.5337, 0.8113, 0.877], ["O", 0.2327, 0.8866, 0.8614], ["Ta", 0.8543, 0.1054, 0.7762], ["O", 0.7496, 0.6938, 0.4847], ["O", 0.4824, 0.5647, 0.9135], ["O", 0.0749, 0.2512, 0.8748], ["O", 0.8518, 0.2444, 0.6721], ["Ta", 0.9495, 0.3028, 0.9074], ["O", 0.7957, 0.7713, 0.6881], ["Lu", 0.5794, 0.5233, 0.5982], ["O", 0.3823, 0.8824, 0.4543], ["O", 0.0648, 0.4259, 0.7227], ["Ta", 0.418, 0.7103, 0.9041], ["O", 0.2921, 0.8638, 0.6725], ["Ta", 0.5165, 0.3121, 0.5208], ["O", 0.4537, 0.6758, 0.7139], ["Ta", 0.725, 0.4887, 0.8788], ["O", 0.7688, 0.0287, 0.6527], ["O", 0.0141, 0.7806, 0.9542], ["O", 0.9722, 0.3026, 0.9658], ["Ta", 0.2904, 0.5281, 0.6014], ["O", 0.598, 0.1896, 0.5551], ["O", 0.9656, 0.7001, 0.6277], ["Ta", 0.4935, 0.5044, 0.6994], ["O", 0.6263, 0.643, 0.9868], ["O", 0.4087, 0.389, 0.5616], ["O", 0.8501, 0.2317, 0.5323], ["O", 0.6357, 0.1297, 0.9861], ["Ta", 0.9548, 0.3577, 0.5428], ["O", 0.7102, 0.1869, 0.7787], ["Ta", 0.4125, 0.8505, 0.7089], ["O", 0.4092, 0.9492, 0.5576], ["O", 0.8323, 0.191, 0.8951], ["O", 0.0384, 0.9241, 0.6642], ["O", 0.9701, 0.5925, 0.7855], ["O", 0.1828, 0.5846, 0.5616], ["O", 0.8651, 0.8825, 0.453], ["O", 0.6965, 0.9899, 0.5635], ["O", 0.0252, 0.7445, 0.8655], ["Lu", 0.7484, 0.8077, 0.5429], ["O", 0.9364, 0.8303, 0.5387], ["Lu", 0.0562, 0.3635, 0.6546], ["O", 0.7195, 0.471, 0.9387], ["O", 0.874, 0.3994, 0.4537], ["Lu", 0.2518, 0.2539, 0.5563], ["O", 0.2173, 0.9313, 0.9503], ["O", 0.6849, 0.9859, 0.7444], ["O", 0.4935, 0.2187, 0.7896], ["Ta", 0.4197, 0.6597, 0.7859], ["O", 0.159, 0.0923, 0.5618], ["O", 0.4007, 0.0013, 0.8111], ["Ta", 0.8619, 0.0116, 0.8939], ["O", 0.775, 0.8743, 0.8822], ["O", 0.8179, 0.0034, 0.9513], ["Lu", 0.1426, 0.7864, 0.6353], ["Ta", 0.5385, 0.0634, 0.7816], ["O", 0.2469, 0.7095, 0.913], ["O", 0.3343, 0.8151, 0.7655], ["Ta", 0.1279, 0.834, 0.9131], ["Ta", 0.9789, 0.7469, 0.8105], ["O", 0.633, 0.9815, 0.8239], ["O", 0.2242, 0.7483, 0.4913], ["O", 0.1277, 0.6121, 0.9916], ["O", 0.8221, 0.7997, 0.8041], ["O", 0.5941, 0.4909, 0.4284], ["O", 0.1, 0.4033, 0.806], ["O", 0.3375, 0.4357, 0.7115], ["O", 0.4049, 0.1813, 0.5197], ["O", 0.4506, 0.0048, 0.7319], ["O", 0.8786, 0.4912, 0.6588], ["O", 0.4517, 0.782, 0.9586], ["Ta", 0.186, 0.2561, 0.8257], ["Ta", 0.6648, 0.8172, 0.8386], ["O", 0.4821, 0.2778, 0.9531], ["O", 0.4768, 0.6154, 0.4873], ["O", 0.7979, 0.4276, 0.8187], ["O", 0.8925, 0.515, 0.5342], ["O", 0.3872, 0.6573, 0.8419], ["O", 0.8132, 0.4189, 0.7365], ["Ta", 0.9605, 0.0669, 0.6632], ["Lu", 0.4023, 0.7601, 0.5265], ["O", 0.5526, 0.0428, 0.4735], ["O", 0.2711, 0.4408, 0.9499], ["O", 0.7255, 0.6727, 0.5961]]}, "definitions": "The barrier for holes is the channel's valence edge less the insulator's, and that for electrons is the insulator's conduction edge less the channel's. By our own rule, the glass's valence edge passes over one filled level for every 20 anions, which in oxides usually puts it 0.2 to 0.7 eV under the highest, and with nitrogen can put it further. Its conduction edge passes over up to as many empty levels that are spread over fewer than ten atoms.", "run_times": ["r²SCAN and HSE06 on the channel's crystal in our DFT code (8 atoms): 40 s on 16 vCPUs (AMD EPYC).", "melt, quench and vibrations of the glass with PET-MAD, 5 runs (96 atoms): 981 to 3,598 s each on 4 vCPUs (AMD EPYC, Intel Xeon).", "r²SCAN relaxation of the glass in our DFT code, 5 runs (96 atoms): 207 to 606 s each on 16 vCPUs (AMD EPYC, Intel Xeon).", "levels of the glass in our DFT code, once with HSE06 and twice with dielectric-dependent PBE0, 5 runs (96 atoms): 291 to 704 s each on 16 vCPUs (AMD EPYC, Intel Xeon).", "melt and quench of the insulator on the channel with PET-MAD, 10 runs (219 atoms): 539 to 1,274 s each on 16 vCPUs (Intel Xeon).", "r²SCAN relaxation of the stack in our DFT code, 10 runs (219 atoms): 203 to 470 s each on 16 vCPUs (AMD EPYC, Intel Xeon).", "melt, quench and vibrations of the glass with PET-MAD, with no result as it passed its time limit: 14,404 s on 4 vCPUs (Intel Xeon)."]}